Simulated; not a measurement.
{"formula": "KTlSn2Cl6", "space_group": "C2/c", "property": "electric field gradients and quadrupole couplings", "method": {"name": "r²SCAN+rVV10", "program": "dft", "known_error": "In our tests on 74 crystals, 83 quadrupole couplings of various elements lay typically 10% from the measured ones, and within 25% four times in five, though small ones can be far off."}, "notes": ["The gradients are for atoms at rest. Vzz is the tensor's principal value of largest size. A coupling is the size of eQVzz/h, for the isotope's tabulated quadrupole moment Q (Stone, IAEA, INDC(NDS)-0833, 2021). A site's number counts its element's sites in the structure's order.", "Spin–orbit coupling is left out, which can move the gradients at and beside Tl and Sn. In our tests it moved some heavy elements' by next to nothing, and Bi's in Bi₂Se₃ by over half.", "We haven't compared a gradient at Tl with measurement, so the known error doesn't cover it.", "The remaining notes are on the crystal's structure and ground state.", "Without spin–orbit coupling, the gap in r²SCAN+rVV10 of a halide of Tl or Pb is typically about 10% too narrow.", "With spin–orbit coupling a gap in r²SCAN+rVV10 is usually too narrow, so it needn't be nearer the real one than the gap without."], "caution": "Some of these results are doubtful; see the notes after them.", "values": {"sites": {"K": {"Vzz_1e21_V_per_m2": 1.29, "asymmetry": 0.21, "isotope": "39K", "quadrupole_coupling_size_MHz": 1.88, "highest_NQR_line_MHz": 0.948}, "Tl": {"Vzz_1e21_V_per_m2": -4.7, "asymmetry": 0.95}, "Sn": {"Vzz_1e21_V_per_m2": -9.81, "asymmetry": 0.66}, "Cl1": {"Vzz_1e21_V_per_m2": 10.3, "asymmetry": 0.47, "Vzz_axis": "towards a neighbouring Sn", "isotope": "35Cl", "quadrupole_coupling_size_MHz": 20.3, "highest_NQR_line_MHz": 10.5}, "Cl2": {"Vzz_1e21_V_per_m2": 9.44, "asymmetry": 0.12, "Vzz_axis": "towards a neighbouring Sn", "isotope": "35Cl", "quadrupole_coupling_size_MHz": 18.7, "highest_NQR_line_MHz": 9.35}, "Cl3": {"Vzz_1e21_V_per_m2": 9.29, "asymmetry": 0.46, "Vzz_axis": "towards a neighbouring Sn", "isotope": "35Cl", "quadrupole_coupling_size_MHz": 18.4, "highest_NQR_line_MHz": 9.49}}}, "structure": {"cell": {"a": 15.869, "b": 10.157, "c": 8.363, "beta": 120.32}, "sites": [["K", "4e", 0, 0.173, 0.25], ["Tl", "4e", 0, 0.663, 0.25], ["Sn", "8f", 0.2439, 0.031, 1.1603], ["Cl", "8f", 0.1091, 0.0734, 0.708], ["Cl", "8f", 0.1654, 0.254, 0.1614], ["Cl", "8f", 0.112, 0.411, 0.5124]], "relaxed_in": "r²SCAN+rVV10", "starting_structure": "a calculated one from the Alexandria database"}, "ground_state": {"method": "r²SCAN+rVV10", "program": "dft", "energy_above_hull_meV_per_atom": 33, "magnetic_order": "none"}, "notes_on_the_results": {"notes": ["By Löwdin's projections, Cl1's p orbital along the axis of Vzz holds 1.68 electrons, and the two across it 1.91 each on average; Cl2's p orbital along the axis of Vzz holds 1.69 electrons, and the two across it 1.90 each on average; Cl3's p orbital along the axis of Vzz holds 1.71 electrons, and the two across it 1.88 each on average. These counts move charge from anions to cations, so they compare only between sites with like neighbours, and to about 0.03 electron. In our tests such counts followed large changes of a gradient, but not always those of about 10%.", "Where the asymmetry is near 1, Vzz's sign and axis say little.", "The remaining notes are on the crystal's structure and ground state.", "The crystal's relaxation moved far from the starting structure."]}, "run_times": {"this_property": ["r²SCAN+rVV10 single point with electric field gradients (20 atoms, 72 k-points): 17 s on 16 vCPUs (Intel Xeon).", "r²SCAN+rVV10 single point (20 atoms, 72 k-points): 27 s on 16 vCPUs (Intel Xeon).", "Together these used 12 vCPU-minutes."]}}